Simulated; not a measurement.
{"formula": "Gd2S3", "space_group": "Pnma", "property": "dielectric response", "method": {"name": "r²SCAN finite displacements for the vibrations and the Born charges, by forces and Berry phases, and PBEsol perturbation theory for the electronic permittivity, at 0 K, in its magnetic order", "program": "dft", "known_error": "In our tests on magnetic insulators, nearly all with a U, PBEsol's electronic permittivity on its own structures was typically 17% above the measured one (17 crystals, whose mean errors ran from 5 to 40%), and in CrN, where it stood in as it does here, both permittivities were about 35% above those of one measured film."}, "notes": ["The indices and the reflectance, at normal incidence, hold well below the gap and above the vibrations, and the polarisability is by Clausius and Mossotti's relation. A single permittivity is a mean over directions, and the single index and the reflectance follow from the mean electronic permittivity. The principal indices are listed lowest first, and the birefringence is their spread.", "Tensors have x along a and y in the plane of a and b, and a Born tensor is that of the atom at its site's listed position, with a row for each direction of the field. An element's sites are numbered in the structure's order.", "The listed frequencies are harmonic, at Γ and transverse, with each degenerate set given once. Stability away from Γ wasn't calculated.", "The remaining notes are on the crystal's structure and ground state.", "r²SCAN can choose the wrong magnetic order, or give one to a crystal that really has none."], "caution": "Some of these results are doubtful; see the notes after them.", "values": {"static_permittivity": 21.2, "electronic_permittivity": 9.19, "ionic_permittivity": 12.0, "refractive_index": 3.03, "principal_refractive_indices": [3.002, 3.006, 3.085], "birefringence": 0.083, "reflectance_below_the_gap": 0.254, "electronic_polarisability_Å3_per_formula_unit": 19.4, "static_permittivity_tensor": [[20.2, 0, 0], [0, 19.9, 0], [0, 0, 23.5]], "electronic_permittivity_tensor": [[9.04, 0, 0], [0, 9.01, 0], [0, 0, 9.52]], "born_charges_e": [{"site": "Gd1", "mean": 4.12, "tensor": [[3.75, 0, -0.01], [0, 4.59, 0], [-0.16, 0, 4.01]]}, {"site": "Gd2", "mean": 3.89, "tensor": [[3.86, 0, 0.09], [0, 3.81, 0], [-0.25, 0, 3.99]]}, {"site": "S1", "mean": -2.68, "tensor": [[-2.86, 0, 0.05], [0, -2.23, 0], [-0.29, 0, -2.94]]}, {"site": "S2", "mean": -2.66, "tensor": [[-2.61, 0, 0.31], [0, -3.14, 0], [0.34, 0, -2.23]]}, {"site": "S3", "mean": -2.67, "tensor": [[-2.14, 0, -0.27], [0, -3.03, 0], [-0.34, 0, -2.83]]}], "infrared_active_frequencies_cm-1": [55, 67, 76, 91, 113, 114, 143, 165, 179, 188, 193, 194, 200, 202, 212, 233, 250, 255, 286, 300, 321, 337], "permittivity_that_each_adds": [0.0, 0.36, 0.12, 0.01, 1.53, 0.12, 0.64, 0.8, 2.47, 0.0, 0.22, 1.02, 0.4, 2.31, 1.64, 0.19, 0.02, 0.03, 0.02, 0.1, 0.01, 0.0], "other_optical_frequencies_cm-1": [44, 49, 54, 77, 78, 79, 83, 83, 87, 92, 99, 124, 141, 141, 189, 190, 197, 198, 202, 216, 217, 220, 222, 226, 228, 228, 235, 240, 240, 246, 252, 290, 292, 302, 336], "highest_polar_longitudinal_frequency_cm-1": 337}, "structure": {"cell": {"a": 7.373, "b": 3.939, "c": 15.319}, "sites": [["Gd", "4c", 0.1412, 0.25, 0.2048], ["Gd", "4c", 0.2657, 0.25, 0.9572], ["S", "4c", 0.0107, 0.25, 0.3922], ["S", "4c", 0.1504, 0.25, 0.7813], ["S", "4c", 0.3754, 0.25, 0.5677]], "relaxed_in": "r²SCAN", "starting_structure": "a measured one from the Crystallography Open Database"}, "ground_state": {"method": "r²SCAN", "program": "dft", "energy_above_hull_meV_per_atom": 0, "magnetic_order": "antiferromagnetic"}, "notes_on_the_results": {"notes": ["Perturbation theory here doesn't take r²SCAN with spin, so the electronic permittivity is PBEsol's, on the same structure. HSE06 gave no electronic permittivity. The response to a field didn't converge with the k-points of our usual mesh, and no finer one was run. So PBEsol stood in for HSE06. In our tests PBEsol+U's value was 8 to 34% above HSE06's in seven magnets, and 81% in one with a narrow gap, so it doesn't compare well with another crystal's in HSE06.", "Of the 12.0 that the ions add to the mean permittivity, 2.47 comes from the vibration at 179 cm⁻¹ (kinetic energy 79% S and 21% Gd), 2.31 from that at 202 cm⁻¹ (80% S and 20% Gd) and 1.64 from that at 212 cm⁻¹ (80% S and 20% Gd). The lowest vibration that adds 0.1 or more is at 67 cm⁻¹ (91% Gd), and adds 0.36. The polar vibrations' mean frequency, weighted by what each adds and taken over inverse squares, is 153 cm⁻¹.", "The lowest optical vibration's kinetic energy is 89% Gd and 11% S, and the highest one's 99% S.", "With so narrow a gap the electronic permittivity can be far off.", "The structure's symmetry forbids piezoelectricity.", "For comparison, the crystal was relaxed again and calculated wholly in PBEsol. Its volume there is 4.6% smaller. Its gap on the k-mesh is then 0.59 eV. That gives a mean electronic permittivity of 9.59 and a static one of 20.5, with the lowest vibration at 49 cm⁻¹. That relaxation, and any run in PBEsol with phonons or Berry phases, count in this record's times, but not in its values.", "A separate calculation in HSE06, on the structure that is given, and free to go on to a finer k-mesh, gave a mean electronic permittivity of 6.88.", "The remaining notes are on the crystal's structure and ground state.", "At its size, the gap in r²SCAN is typically 20 to 40% too narrow, by our tests, and can be under half the real one."]}, "run_times": {"this_property": ["r²SCAN finite-difference Γ-point phonons with their ground state (20 atoms, 48 k-points, spin-polarised): 16 min on 16 vCPUs (AMD EPYC).", "r²SCAN single point with Berry-phase polarisation, 21 runs (20 atoms, 150 k-points, spin-polarised): 37 s to 4.2 min each on 16 vCPUs, summing to 28 min.", "HSE06 single point (20 atoms, 16 k-points, spin-polarised): 67 s on 16 vCPUs (AMD EPYC).", "HSE06 DFPT permittivity and Born charges with their ground state (20 atoms, 16 k-points, spin-polarised): 35 min on 32 vCPUs (AMD EPYC).", "PBEsol single point (20 atoms, 24 k-points, spin-polarised): 27 s on 4 vCPUs (AMD EPYC).", "PBEsol single point, 3 runs (20 atoms, spin-polarised): from 21 s (96 k-points) to 29 s (100 k-points) on 16 vCPUs (AMD EPYC), summing to 72 s.", "PBEsol single point with band energies, 4 runs (20 atoms, spin-polarised): from 22 s (100 k-points, bands at 8 k-points) to 47 s (96 k-points, bands at 84 k-points) on 16 vCPUs (AMD EPYC), summing to 2.3 min.", "PBEsol DFPT permittivity and Born charges with their ground state (20 atoms, 100 k-points, further k-points of its own for the field's response, spin-polarised): 3.9 min on 16 vCPUs (AMD EPYC).", "PBEsol relaxation (20 atoms, 40 k-points, spin-polarised, 6 steps): 31 s on 16 vCPUs (AMD EPYC).", "PBEsol DFPT Γ-point phonons, permittivity and Born charges with their ground state (20 atoms, 96 k-points, further k-points of its own for the field's response, spin-polarised): 8.4 min on 16 vCPUs (AMD EPYC).", "Together these used 35 vCPU-hours."]}}